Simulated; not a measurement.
{"formula": "CsTl2MoBr8", "space_group": "P2/m", "property": "effective masses", "method": {"name": "r²SCAN+U+rVV10 without spin–orbit coupling or phonons, as the bare bands' conductivity masses, averaged over each edge's carriers at 300 K", "program": "The DFT code and BoltzTraP2 26.3.1", "known_error": "Our tests don't cover masses that fail their checks, or that are from a gap under 0.1 eV."}, "notes": ["These masses can depend strongly on the U, and with the same U two codes differed by a quarter in one of our tests. Real carriers in such a crystal may hop as small polarons, which are left out.", "The remaining notes are on the crystal's structure and ground state.", "r²SCAN+U+rVV10 can choose the wrong magnetic order, or give one to a crystal that really has none."], "caution": "Some of these results are doubtful; see the notes after them.", "structure": {"cell": {"a": 6.355, "b": 9.544, "c": 7.151, "beta": 112.5}, "sites": [["Cs", "1a", 0, 0, 0], ["Tl", "2k", 0, 0.2483, 0.5], ["Mo", "1b", 0, 0.5, 0], ["Br", "2m", 0.3018, 0, 0.6691], ["Br", "2n", 0.2409, 0.5, 0.7789], ["Br", "4o", 0.2618, 0.3104, 0.238]], "relaxed_in": "r²SCAN+U+rVV10 (U = 2.7 eV on Mo)", "starting_structure": "a calculated one from the Alexandria database"}, "values": {"electron_mass_mₑ": null, "hole_mass_mₑ": null}, "ground_state": {"method": "r²SCAN+U+rVV10", "program": "dft", "energy_above_hull_meV_per_atom": 90, "magnetic_order": "antiferromagnetic", "kind_of_order_is_decided_in_this_method": false}, "notes_on_the_results": {"notes": ["Carrier masses, by BoltzTraP2 on the DFT code's bands in r²SCAN+U+rVV10 without spin–orbit coupling, whose gap is 0.10 eV. They are averaged over the carriers in all of a band edge's valleys at 300 K, with one relaxation time. The figures in these notes are only a guide, and aren't given as values.", "Electrons: 0.91 mₑ along b, 1.48 at 19° from c and 3.12 at 19° from the normal to the bc plane, with a harmonic mean of 1.43. Their density-of-states mass, with all bands and valleys, is 1.81 mₑ. At the edge's own wavevector, the next band of its spin lies 0.36 eV higher. Among the states within 0.1 eV of the edge, that vertical distance falls to about 0.01 eV.", "Holes: 0.66 mₑ along b, 0.74 at 7° from c and 3.43 at 7° from the normal to the bc plane, with a harmonic mean of 0.95. Their density-of-states mass, with all bands and valleys, is 1.60 mₑ. At the edge's own wavevector, the next band of its spin lies 0.84 eV lower. Among the states within 0.1 eV of the edge, that vertical distance falls to about 0.38 eV.", "The magnetic cell is twice as large as the crystal's primitive cell. That folds the bands, so the next band can be the same one, brought from another wavevector.", "With a gap under 0.1 eV the masses are unsure, since a slight error in the levels could close it, or change a light mass greatly.", "The remaining notes are on the crystal's structure and ground state.", "The gap in r²SCAN+U+rVV10 may be too narrow, but a U on Mo or W can also open a gap in a crystal that is really a metal."]}, "run_times": {"this_property": ["r²SCAN+U+rVV10 single point with band energies, 6 runs (24 atoms, 112 k-points, spin-polarised): from 78 s (bands at 33 k-points) to 5.0 min (bands at 217 k-points) on 16 vCPUs (Intel Xeon), summing to 20 min.", "BoltzTraP2, band interpolation and Boltzmann transport (24 atoms, 8 bands, 596 irreducible k-points): 12 s on 4 vCPUs (AMD EPYC).", "Together these used 5.3 vCPU-hours."]}}